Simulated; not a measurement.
{"material": "amorphous Si₅₄C₂₇H₁₉ at 2.405 g/cm³", "family": "covalent amorphous films", "design": {"base": "Si", "second": "C", "second_percent": 27, "third": "H", "third_percent": 19, "fourth": null, "fourth_percent": 0, "packing": 102}, "nominal_atomic_percent": {"C": 27.0, "H": 19.0, "Si": 54.0}, "method": "One cell of this glass, which learned potentials quenched from the melt and DFT then relaxed. One cell's values scatter about the glass's. Springs hindered gas molecules from forming while it was hot, and where there is Si they also hinder any O from bonding to C or H. The density is an input. So fast a quench leaves far more dangling bonds than a real film has, and the composition may really crystallise or unmix. VASP then calculated the cells in r²SCAN+rVV10 at one k-point, without spin. A cell counts as relaxed if no force is over 0.15 eV/Å. A learned potential proposes how the ions follow a strain or a field, and directions in which it slides are pinned. That can leave one cell's modulus a fifth too high. The moduli are Voigt's averages, an upper bound. Neighbours are counted within 0.4 Å of the sum of their covalent radii but not across four-membered rings, and their means are over the atoms other than hydrogen. The mean bond length averages each kind of bond's median, and leaves out bonds to hydrogen. The formation energy is from the elements' crystals and molecules, whose runs had their own cutoff and k-meshes, with no correction. The electrons' responses are plain r²SCAN's. The spectrum is of independent electrons on a finer mesh, with the empty bands raised by HSE06's shift. The index is at 633 nm, from ε∞ in a finite field, with that spectrum's dispersion. A defect's absorption can pull a cell's index below √ε∞.", "check_against_measurements": {"summary": "Against measurements on deposited films, at their measured densities, this method's mean error, and its root-mean-square error in a change, were: Young's modulus 15% high and 31% (9 cases, and 4 with no value); index 31% high and 76% (10 cases, and 7 with no value); dielectric constant κ 4% low and 23% (13 cases, and 1 with no value). Over amorphous materials of all sorts, they were 1% high and 2% for 50 bond lengths, and 1% high and 13% for 53 coordination numbers. The index did no better than predicting no change. No formation energy or thermal conductivity was compared.", "properties": {"Young's modulus": {"bar": "missed, with an error in a change of 31%, against a bar of 22% and 143% for predicting no change", "least_change_taken_as_resolved": "37%"}, "dielectric constant κ": {"bar": "missed, with an error in a change of 23%, against a bar of 15% and 40% for predicting no change", "least_change_taken_as_resolved": "27%"}, "mean bond length": {"bar": "missed, with an error in a change of 2.7% among films, against a bar of 2% and 22% for predicting no change", "least_change_taken_as_resolved": "4%"}, "mean coordination number": {"bar": "missed, with an error in a change of 13% (15% among films), against a bar of 10% and 69% for predicting no change", "least_change_taken_as_resolved": "17%"}}, "failed": {"refractive index": "an error in a change of 76%, against a bar of 3.5% and 18% for predicting no change"}}, "atoms_in_the_cell": {"C": 31, "H": 22, "Si": 62}, "density_g_per_cm3": 2.405, "youngs_modulus_gpa": 146.173, "mean_coordination": 3.978, "mean_bond_length_angstrom": 2.031, "formation_energy_ev_per_atom": 0.168, "pressure_gpa": 0.174, "bulk_modulus_gpa": 88.119, "shear_modulus_gpa": 59.734, "failures": [], "structure_from_the_learned_potential": {"cubic_cell_side_angstrom": 11.382, "positions_angstrom": {"C": [[7.413, 1.553, 3.691], [3.835, 1.614, 8.824], [2.251, 2.484, 3.859], [2.967, 2.464, 0.663], [5.955, 2.735, 1.389], [11.242, 10.0, 8.727], [3.589, 9.369, 1.508], [5.171, 3.039, 4.62], [8.723, 1.189, 0.973], [3.863, 0.645, 5.89], [10.016, 1.43, 9.346], [5.968, 10.412, 4.645], [4.333, 0.613, 2.777], [6.879, 1.425, 9.941], [5.777, 10.763, 7.927], [10.805, 10.136, 0.595], [0.773, 4.349, 1.695], [2.821, 9.511, 4.326], [4.304, 11.31, 10.815], [8.545, 10.032, 2.779], [6.31, 7.954, 2.711], [6.452, 10.864, 1.422], [1.704, 3.606, 9.478], [1.533, 0.342, 10.431], [2.926, 10.126, 8.287], [2.586, 3.395, 6.778], [1.138, 0.96, 7.488], [8.148, 8.16, 5.155], [3.739, 4.677, 2.524], [0.004, 2.027, 0.615], [1.47, 0.184, 2.344]], "H": [[10.283, 8.01, 3.375], [7.971, 3.983, 9.825], [10.999, 7.051, 6.602], [4.653, 4.499, 11.252], [1.416, 7.754, 8.193], [4.901, 8.242, 8.775], [8.093, 1.006, 7.499], [7.659, 4.701, 0.332], [4.455, 8.825, 6.508], [5.278, 5.856, 9.563], [7.866, 7.061, 9.587], [9.302, 3.434, 11.08], [10.145, 9.984, 4.79], [5.396, 7.907, 0.209], [6.965, 9.172, 9.695], [10.119, 5.334, 10.577], [5.56, 7.727, 5.366], [7.902, 8.497, 0.456], [0.397, 8.683, 4.879], [9.056, 9.134, 10.098], [3.535, 5.776, 10.804], [11.007, 7.887, 10.437]], "Si": [[9.82, 2.066, 11.107], [3.242, 6.427, 2.131], [10.961, 2.902, 2.249], [8.569, 8.571, 6.954], [0.301, 0.256, 5.914], [0.493, 8.64, 1.417], [10.122, 3.04, 8.196], [8.642, 2.478, 2.498], [9.528, 4.454, 5.013], [10.506, 9.276, 10.281], [7.024, 5.44, 6.989], [0.259, 0.409, 9.051], [11.184, 5.726, 5.944], [2.118, 5.188, 6.737], [6.689, 6.042, 3.086], [7.101, 11.154, 3.285], [4.362, 3.639, 1.027], [0.692, 1.399, 3.74], [2.457, 8.676, 0.129], [8.148, 3.369, 6.878], [7.307, 9.17, 1.628], [7.259, 4.156, 1.649], [10.295, 5.261, 9.09], [3.409, 3.373, 8.496], [5.736, 0.201, 6.217], [1.039, 2.79, 7.715], [5.339, 4.752, 8.574], [4.795, 7.958, 1.59], [9.376, 8.988, 4.031], [6.417, 8.598, 4.526], [9.399, 10.927, 1.466], [3.465, 2.434, 5.32], [1.25, 5.387, 8.943], [4.534, 9.358, 7.869], [4.135, 10.888, 4.361], [2.809, 1.492, 2.332], [1.025, 6.215, 1.263], [2.264, 6.515, 10.698], [6.92, 1.166, 0.478], [7.365, 9.933, 8.482], [8.338, 0.64, 8.93], [8.546, 6.639, 8.33], [2.8, 10.368, 10.106], [2.036, 4.192, 3.129], [5.621, 2.006, 3.071], [6.76, 2.168, 5.388], [4.646, 10.861, 1.206], [10.315, 10.079, 7.113], [4.877, 4.827, 4.035], [1.345, 3.245, 0.127], [3.949, 6.232, 5.742], [1.507, 6.033, 4.479], [1.365, 9.575, 5.526], [2.945, 0.478, 7.538], [1.379, 9.196, 7.85], [5.313, 0.582, 9.353], [3.112, 1.345, 10.562], [2.122, 9.81, 2.618], [6.97, 3.157, 9.113], [0.631, 0.273, 0.676], [8.018, 6.256, 4.976], [3.113, 7.653, 4.173]]}}, "structure_relaxed_by_dft": {"cubic_cell_side_angstrom": 11.382, "positions_angstrom": {"C": [[7.434, 1.558, 3.713], [3.823, 1.618, 8.823], [2.24, 2.486, 3.845], [2.968, 2.465, 0.646], [5.949, 2.758, 1.461], [11.282, 9.978, 8.659], [3.567, 9.367, 1.506], [5.165, 3.05, 4.645], [8.726, 1.172, 0.977], [3.865, 0.655, 5.893], [10.085, 1.442, 9.31], [5.976, 10.433, 4.663], [4.336, 0.616, 2.783], [6.72, 1.567, 10.092], [5.782, 10.811, 7.954], [10.789, 10.109, 0.55], [0.76, 4.333, 1.66], [2.839, 9.508, 4.339], [4.314, 11.275, 10.812], [8.555, 10.019, 2.778], [6.286, 7.957, 2.725], [6.446, 10.861, 1.444], [1.697, 3.617, 9.461], [1.563, 0.313, 10.425], [2.952, 10.117, 8.283], [2.574, 3.402, 6.759], [1.161, 0.957, 7.471], [8.135, 8.156, 5.179], [3.731, 4.678, 2.507], [11.372, 2.003, 0.579], [1.464, 0.174, 2.324]], "H": [[10.199, 7.893, 3.337], [7.948, 4.077, 9.906], [10.922, 7.059, 6.528], [4.712, 4.473, 11.216], [1.522, 7.753, 8.236], [4.96, 8.28, 8.816], [7.979, 1.143, 7.433], [7.611, 4.715, 0.34], [4.529, 8.832, 6.524], [5.194, 5.891, 9.515], [7.843, 7.048, 9.622], [9.264, 3.407, 11.071], [10.196, 9.905, 4.747], [5.412, 7.948, 0.211], [6.98, 9.314, 9.83], [10.129, 5.276, 10.614], [5.544, 7.754, 5.378], [7.922, 8.454, 0.479], [0.419, 8.681, 4.874], [9.086, 9.034, 10.078], [3.538, 5.722, 10.853], [11.104, 7.868, 10.4]], "Si": [[9.785, 2.033, 11.068], [3.226, 6.441, 2.175], [10.948, 2.874, 2.209], [8.566, 8.608, 6.99], [0.326, 0.24, 5.894], [0.49, 8.649, 1.413], [10.144, 3.072, 8.184], [8.655, 2.483, 2.517], [9.481, 4.43, 5.031], [10.542, 9.237, 10.206], [7.074, 5.421, 7.029], [0.318, 0.381, 9.039], [11.151, 5.701, 5.936], [2.048, 5.189, 6.708], [6.678, 6.039, 3.112], [7.118, 11.154, 3.306], [4.368, 3.641, 1.013], [0.682, 1.377, 3.732], [2.446, 8.652, 0.106], [8.126, 3.332, 6.952], [7.297, 9.163, 1.626], [7.257, 4.167, 1.675], [10.301, 5.279, 9.121], [3.407, 3.378, 8.476], [5.738, 0.216, 6.236], [1.046, 2.775, 7.7], [5.346, 4.76, 8.557], [4.776, 7.95, 1.58], [9.377, 8.934, 4.017], [6.408, 8.618, 4.546], [9.36, 10.892, 1.414], [3.455, 2.44, 5.325], [1.252, 5.418, 8.929], [4.571, 9.379, 7.887], [4.138, 10.906, 4.372], [2.807, 1.488, 2.319], [1.015, 6.199, 1.238], [2.283, 6.483, 10.691], [6.902, 1.195, 0.508], [7.337, 9.974, 8.544], [8.78, 0.398, 8.434], [8.563, 6.677, 8.366], [2.829, 10.347, 10.092], [2.027, 4.185, 3.108], [5.621, 2.016, 3.103], [6.762, 2.188, 5.408], [4.64, 10.86, 1.207], [10.105, 10.377, 7.171], [4.848, 4.838, 4.049], [1.333, 3.222, 0.082], [3.948, 6.216, 5.805], [1.483, 6.049, 4.464], [1.377, 9.593, 5.525], [2.957, 0.474, 7.543], [1.418, 9.178, 7.824], [5.326, 0.634, 9.391], [3.13, 1.323, 10.562], [2.118, 9.812, 2.635], [6.976, 3.163, 9.249], [0.631, 0.259, 0.641], [7.972, 6.251, 5.025], [3.125, 7.649, 4.245]]}}, "run_times": ["melt and quenches on learned NEPs in LAMMPS, and an anneal on PET-MAD-S 1.6, 6 runs (115 to 118 atoms): 3,533 to 3,775 s each on 4 vCPUs (Intel Xeon).", "r²SCAN+rVV10 relaxation in VASP, 6 runs (115 to 118 atoms): 389 to 683 s each on 16 vCPUs (AMD EPYC, Intel Xeon).", "r²SCAN response to a field in VASP, 4 runs (115 to 118 atoms): 1,669 to 3,164 s each on 16 vCPUs (AMD EPYC).", "r²SCAN+rVV10 force constants in VASP, 4 runs (115 to 118 atoms): 398 to 595 s each on 16 vCPUs (AMD EPYC).", "r²SCAN+rVV10 elastic constants in VASP, 6 runs (115 to 118 atoms): 633 to 1,071 s each on 16 vCPUs (AMD EPYC, Intel Xeon).", "HSE06 levels in VASP, 4 runs (115 to 118 atoms): 100 to 148 s each on 16 vCPUs (AMD EPYC).", "r²SCAN optical spectrum in VASP, 4 runs (115 to 118 atoms): 364 to 480 s each on 16 vCPUs (AMD EPYC, Intel Xeon)."]}